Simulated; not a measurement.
{"formula": "Ba2MnSi2O7", "space_group": "P-42_1m", "property": "magnetocrystalline anisotropy and orbital moments", "method": {"name": "r²SCAN with spin–orbit coupling, in the projected form, by second variation, without the spins' canting", "program": "dft", "known_error": "On insulators with first-row d³ or high-spin d⁵ ions in our tests, it missed the measured anisotropy by up to 0.35 meV per magnetic atom. On eight of those in the DFT code, second variation missed by up to 0.13 meV, which was half of that crystal's measured value, and gave the wrong sign for one with a tiny anisotropy. r²SCAN has no unique form for spins that can tilt. On 60 random magnets with small cells, in the DFT code but with older PAW data and coarser k-meshes, the spin–orbit part in its multicollinear form, which we trust less, differed from the projected form's by a median of 21%, and had the other sign for 6."}, "notes": ["These values belong to the calculated collinear order, which may well not be the real one, and another order would have others.", "The anisotropy is for 0 K, and includes the dipolar energy. We haven't tested the orbital moments against measurements.", "An element's sites are numbered as they come in the structure.", "The remaining notes are on the crystal's structure and ground state.", "In our tests on oxides of divalent Mn or Ni, the gap in r²SCAN with a U was mostly too narrow, by up to 1.8 eV.", "r²SCAN+U can choose the wrong magnetic order, or give one to a crystal that really has none."], "caution": "Some of these results are doubtful; see the notes after them.", "values": {"anisotropy_constant_MJ_per_m3": 0.0013, "anisotropy_energy_meV_per_magnetic_atom": 0.0015, "easy_axis": "c", "direction_is_clear_of_the_known_error": false, "orbital_moments_μB": {"spins along c": {"Mn": 0.002}, "spins along a": {"Mn": 0.001}}}, "structure": {"cell": {"a": 8.354, "c": 5.385}, "sites": [["Ba", "4e", 0.1655, 0.6655, 0.4902], ["Mn", "2a", 0, 0, 0], ["Si", "4e", 0.3652, 0.8652, 0.047], ["O", "2c", 0, 0.5, 0.86], ["O", "4e", 0.3603, 0.8603, 0.7492], ["O", "8f", 0.0768, 0.2006, 0.8158]], "relaxed_in": "r²SCAN+U (U = 1.7 eV on Mn)", "starting_structure": "a calculated one from the Open Quantum Materials Database"}, "ground_state": {"method": "r²SCAN+U", "program": "dft", "energy_above_hull_meV_per_atom": 0, "magnetic_order": "antiferromagnetic"}, "notes_on_the_results": {"notes": ["In the calculated order, spins are parallel out to 5.39 Å, and opposed in all of the Mn–Mn pairs at 5.91 Å and in all at 7.99 Å. The real crystal's pattern can be another.", "Spin–orbit coupling is added to the collinear state by second variation. In r²SCAN the spin moments within atomic spheres are Mn ±4.05, O3 ±0.04 μB. This calculation leaves out the U, so its moments and gap differ from the ground state's. Without spin–orbit coupling, and on a rough k-mesh, the gap is about 2.9 eV.", "The easy axis comes out as c. Spins at right angles to it, along a, cost 0.0015 meV per magnetic atom more, so K = 0.0013 MJ/m³, to within about 0.0001 from the k-points and their smearing. K is less than semilocal functionals usually miss by in an insulator, so which direction is easier isn't settled.", "In meV per magnetic atom, the energy along a less that along c is made of −0.0255 from spin–orbit coupling in second variation and +0.0271 from the dipolar fields between the atoms (without a sample's shape). Half the change in each element's spin–orbit energy is Ba −0.0061, Mn −0.0278, Si +0.0007, O +0.0069. That splits what two elements cause together equally between them, and would add up to the first part if second order were exact.", "Orbital moments are means over a site's atoms, projected on orthogonalised (Löwdin) atomic orbitals, in second variation, and positive where parallel to the atom's spin.", "The dipolar part is summed over the spin density of the run without spin–orbit coupling. It leaves out each atom's field on itself, taking an atom to be all the points that lie nearest to it. With touching spheres as the atoms, it would be +0.0429 meV per magnetic atom, in place of +0.0271.", "In its projected form, r²SCAN sees the spin density only along the direction that is being tested, so a tilt of the spins away from that direction has no exchange field. Symmetry lets the spins cant when they lie along some of these directions. The projected form leaves out the energy of that canting, which can exceed the whole anisotropy, and reverse its sign. Second variation in the multicollinear form, which includes canting but can also give an ion a false anisotropy, above all one of spin ½, would make the whole energy along a less that along c −0.0090 meV per magnetic atom, in place of +0.0015, and a the easiest direction.", "The finest k-mesh has 360 points, with a smearing of 0.05 eV. The directions are compared by their free energies at that smearing. The PAW data and the cutoff, of 594 eV, are the defaults of the DFT code."]}, "run_times": {"this_property": ["r²SCAN single point (24 atoms, 45 k-points, spin-polarised): 74 s on 4 vCPUs (Intel Xeon).", "NumPy and SciPy, dipolar sum over the spin density: 47 s on 4 vCPUs (Intel Xeon).", "r²SCAN single point with force-theorem magnetic anisotropy, continued from the converged state, 2 runs (24 atoms, 45 k-points, 360-point k-mesh for the non-self-consistent bands, spin-polarised): 11 to 16 min each on 4 vCPUs (Intel Xeon).", "Together these used 1.9 vCPU-hours."]}}